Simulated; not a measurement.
{"formula": "NaLiB4O7", "space_group": "Fdd2", "property": "Raman spectrum", "method": {"name": "harmonic modes at Γ, from force constants, Born charges and Raman tensors by perturbation theory in r²SCAN, with Placzek's formula for a powder's areas at 532 nm and 300 K, off resonance", "program": "The DFT code, with our own scripts for the modes, their symmetries and their areas", "known_error": "In our tests on 40 insulators, half of 110 measured Raman lines were met within 1.4%, and nine in ten within 7%; the line of largest area was the one that is measured strongest in 8 of 10 crystals (whose spectra we took from memory), and no efficiency was set against a measured one."}, "notes": ["Strongest means of largest area. Widths aren't calculated, and a narrow line may stand taller.", "Only a few kinds of bond are examined in naming a mode's motion, so it may also stretch others.", "Polar modes are given at their transverse frequencies, with only the Raman area that is scattered within about 15 cm⁻¹ of those. Their longitudinal and oblique waves scatter at other frequencies, and are left out of the lines, the total and the shares.", "Stability away from Γ wasn't calculated.", "The remaining notes are on the crystal's structure and ground state.", "The gap in r²SCAN is typically 20 to 30% too narrow, by our tests."], "caution": "Some of these results are doubtful; see the notes after them.", "structure": {"cell": {"a": 13.223, "b": 14.228, "c": 10.164}, "sites": [["Na", "16b", 0.098, 0.2397, 0], ["Li", "16b", 0.0021, 0.3688, 0.753], ["B", "16b", 0.0349, 0.4235, 0.4691], ["B", "16b", 0.0445, 0.1204, 0.5681], ["B", "16b", 0.0873, 0.4741, 0.9506], ["B", "16b", 0.1226, 0.2939, 0.3366], ["O", "8a", 0, 0, 0.3668], ["O", "8a", 0, 0, 0.8852], ["O", "16b", 0.0394, 0.095, 0.0755], ["O", "16b", 0.0438, 0.3343, 0.3998], ["O", "16b", 0.0553, 0.3941, 0.0369], ["O", "16b", 0.0716, 0.2012, 0.6288], ["O", "16b", 0.1168, 0.0549, 0.5364], ["O", "16b", 0.1179, 0.2046, 0.2847]], "relaxed_in": "r²SCAN", "starting_structure": "a calculated one from the Materials Project"}, "values": {"lines_allowed_by_symmetry": 153, "strongest_line_cm-1": 254, "strongest_line_percent_of_area": 9, "strongest_line_efficiency_1e-9_per_cm_per_sr": 5.1, "total_efficiency_1e-9_per_cm_per_sr": 54, "lines": [{"frequency_cm-1": 65, "symmetry": "B1", "area_percent_of_strongest": 15, "kinetic_energy_and_motion": "Na 48%, O 40%"}, {"frequency_cm-1": 97, "symmetry": "A1", "area_percent_of_strongest": 13, "kinetic_energy_and_motion": "O 59%, B 23%, Na 17%"}, {"frequency_cm-1": 102, "symmetry": "B2", "area_percent_of_strongest": 29, "kinetic_energy_and_motion": "Na 42%, O 39%"}, {"frequency_cm-1": 111, "symmetry": "A2", "area_percent_of_strongest": 2, "kinetic_energy_and_motion": "Na 65%, O 33%"}, {"frequency_cm-1": 111, "symmetry": "B1", "area_percent_of_strongest": 3, "kinetic_energy_and_motion": "O 60%, B 25%"}, {"frequency_cm-1": 131, "symmetry": "B2", "area_percent_of_strongest": 2, "kinetic_energy_and_motion": "O 68%, Na 17%, B 15%"}, {"frequency_cm-1": 134, "symmetry": "B1", "area_percent_of_strongest": 10, "kinetic_energy_and_motion": "O 77%"}, {"frequency_cm-1": 134, "symmetry": "A1", "area_percent_of_strongest": 40, "kinetic_energy_and_motion": "Na 70%, O 22%"}, {"frequency_cm-1": 138, "symmetry": "B2", "area_percent_of_strongest": 11, "kinetic_energy_and_motion": "O 71%, Na 16%"}, {"frequency_cm-1": 148, "symmetry": "B2", "area_percent_of_strongest": 11, "kinetic_energy_and_motion": "O 65%"}, {"frequency_cm-1": 161, "symmetry": "B1", "area_percent_of_strongest": 2, "kinetic_energy_and_motion": "O 53%, Na 26%"}, {"frequency_cm-1": 166, "symmetry": "A1", "area_percent_of_strongest": 47, "kinetic_energy_and_motion": "O 54%, Na 35%"}, {"frequency_cm-1": 167, "symmetry": "B2", "area_percent_of_strongest": "<1", "kinetic_energy_and_motion": "O 62%, Na 24%"}, {"frequency_cm-1": 172, "symmetry": "A2", "area_percent_of_strongest": "<1", "kinetic_energy_and_motion": "O 50%, Na 41%"}, {"frequency_cm-1": 176, "symmetry": "B1", "area_percent_of_strongest": 11, "kinetic_energy_and_motion": "O 63%, Na 21%"}, {"frequency_cm-1": 176, "symmetry": "B2", "area_percent_of_strongest": 3, "kinetic_energy_and_motion": "Na 55%, O 37%"}, {"frequency_cm-1": 182, "symmetry": "A2", "area_percent_of_strongest": "<1", "kinetic_energy_and_motion": "Na 77%"}, {"frequency_cm-1": 184, "symmetry": "A1", "area_percent_of_strongest": 9, "kinetic_energy_and_motion": "Na 63%, O 31%"}, {"frequency_cm-1": 192, "symmetry": "B2", "area_percent_of_strongest": 17, "kinetic_energy_and_motion": "O 52%, Na 32%"}, {"frequency_cm-1": 198, "symmetry": "A2", "area_percent_of_strongest": 2, "kinetic_energy_and_motion": "O 75%"}, {"frequency_cm-1": 201, "symmetry": "B1", "area_percent_of_strongest": 4, "kinetic_energy_and_motion": "Na 54%, O 34%"}, {"frequency_cm-1": 212, "symmetry": "A2", "area_percent_of_strongest": "<1", "kinetic_energy_and_motion": "O 74%"}, {"frequency_cm-1": 217, "symmetry": "B1", "area_percent_of_strongest": 4, "kinetic_energy_and_motion": "O 58%, Na 30%"}, {"frequency_cm-1": 218, "symmetry": "A1", "area_percent_of_strongest": 16, "kinetic_energy_and_motion": "O 56%, Na 20%, Li 19%"}, {"frequency_cm-1": 225, "symmetry": "B2", "area_percent_of_strongest": 8, "kinetic_energy_and_motion": "Li 61%, O 20%"}, {"frequency_cm-1": 226, "symmetry": "A1", "area_percent_of_strongest": 18, "kinetic_energy_and_motion": "Li 42%, O 32%, Na 18%"}, {"frequency_cm-1": 228, "symmetry": "A2", "area_percent_of_strongest": 3, "kinetic_energy_and_motion": "O 65%, Na 23%"}, {"frequency_cm-1": 237, "symmetry": "A2", "area_percent_of_strongest": "<1", "kinetic_energy_and_motion": "Na 47%, O 39%"}, {"frequency_cm-1": 238, "symmetry": "B1", "area_percent_of_strongest": 2, "kinetic_energy_and_motion": "Li 60%, O 24%"}, {"frequency_cm-1": 249, "symmetry": "B1", "area_percent_of_strongest": "<1", "kinetic_energy_and_motion": "Na 58%, O 28%"}, {"frequency_cm-1": 254, "symmetry": "A1", "area_percent_of_strongest": 100, "kinetic_energy_and_motion": "O 58%, Na 17%, B 17%"}, {"frequency_cm-1": 258, "symmetry": "B2", "area_percent_of_strongest": 2, "kinetic_energy_and_motion": "Na 43%, O 40%"}, {"frequency_cm-1": 272, "symmetry": "B2", "area_percent_of_strongest": 2, "kinetic_energy_and_motion": "O 68%"}, {"frequency_cm-1": 277, "symmetry": "A2", "area_percent_of_strongest": 3, "kinetic_energy_and_motion": "Li 61%, O 32%"}, {"frequency_cm-1": 281, "symmetry": "A1", "area_percent_of_strongest": 10, "kinetic_energy_and_motion": "O 43%, Na 26%, Li 21%"}, {"frequency_cm-1": 283, "symmetry": "A2", "area_percent_of_strongest": "<1", "kinetic_energy_and_motion": "O 71%, B 16%"}, {"frequency_cm-1": 295, "symmetry": "A1", "area_percent_of_strongest": 6, "kinetic_energy_and_motion": "O 80%"}, {"frequency_cm-1": 307, "symmetry": "B1", "area_percent_of_strongest": "<1", "kinetic_energy_and_motion": "O 81%"}, {"frequency_cm-1": 312, "symmetry": "A2", "area_percent_of_strongest": 4, "kinetic_energy_and_motion": "O 66%, B 17%"}, {"frequency_cm-1": 312, "symmetry": "B2", "area_percent_of_strongest": 2, "kinetic_energy_and_motion": "O 67%, Na 16%"}, {"frequency_cm-1": 315, "symmetry": "A1", "area_percent_of_strongest": 12, "kinetic_energy_and_motion": "O 78%"}, {"frequency_cm-1": 342, "symmetry": "B2", "area_percent_of_strongest": 2, "kinetic_energy_and_motion": "O 83%"}, {"frequency_cm-1": 343, "symmetry": "B1", "area_percent_of_strongest": 2, "kinetic_energy_and_motion": "O 71%, Li 15%"}, {"frequency_cm-1": 344, "symmetry": "B1", "area_percent_of_strongest": 1, "kinetic_energy_and_motion": "O 70%, Li 21%"}, {"frequency_cm-1": 348, "symmetry": "A1", "area_percent_of_strongest": 11, "kinetic_energy_and_motion": "O 84%"}, {"frequency_cm-1": 348, "symmetry": "A2", "area_percent_of_strongest": 2, "kinetic_energy_and_motion": "O 55%, Li 25%"}, {"frequency_cm-1": 364, "symmetry": "B1", "area_percent_of_strongest": 2, "kinetic_energy_and_motion": "O 87%"}, {"frequency_cm-1": 374, "symmetry": "A1", "area_percent_of_strongest": 14, "kinetic_energy_and_motion": "O 52%, Li 40%"}, {"frequency_cm-1": 376, "symmetry": "A2", "area_percent_of_strongest": "<1", "kinetic_energy_and_motion": "O 75%, B 22%"}, {"frequency_cm-1": 391, "symmetry": "B2", "area_percent_of_strongest": 2, "kinetic_energy_and_motion": "O 85%"}, {"frequency_cm-1": 398, "symmetry": "B2", "area_percent_of_strongest": "<1", "kinetic_energy_and_motion": "Li 64%, O 32%"}, {"frequency_cm-1": 399, "symmetry": "B1", "area_percent_of_strongest": 2, "kinetic_energy_and_motion": "Li 67%, O 28%"}, {"frequency_cm-1": 401, "symmetry": "A2", "area_percent_of_strongest": 1, "kinetic_energy_and_motion": "Li 56%, O 38%"}, {"frequency_cm-1": 407, "symmetry": "A1", "area_percent_of_strongest": 5, "kinetic_energy_and_motion": "O 76%, B 15%"}, {"frequency_cm-1": 426, "symmetry": "B2", "area_percent_of_strongest": 2, "kinetic_energy_and_motion": "O 90%"}, {"frequency_cm-1": 427, "symmetry": "A1", "area_percent_of_strongest": 3, "kinetic_energy_and_motion": "O 61%, B 21%, Li 16%"}, {"frequency_cm-1": 436, "symmetry": "A2", "area_percent_of_strongest": "<1", "kinetic_energy_and_motion": "O 68%, Li 18%"}, {"frequency_cm-1": 451, "symmetry": "A2", "area_percent_of_strongest": "<1", "kinetic_energy_and_motion": "O 68%, Li 21%"}, {"frequency_cm-1": 458, "symmetry": "B1", "area_percent_of_strongest": 1, "kinetic_energy_and_motion": "O 62%, Li 33%"}, {"frequency_cm-1": 462, "symmetry": "A1", "area_percent_of_strongest": 25, "kinetic_energy_and_motion": "O 79%, B 20%"}, {"frequency_cm-1": 470, "symmetry": "A2", "area_percent_of_strongest": "<1", "kinetic_energy_and_motion": "O 62%, Li 25%"}, {"frequency_cm-1": 472, "symmetry": "B2", "area_percent_of_strongest": 4, "kinetic_energy_and_motion": "Li 67%, O 29%"}, {"frequency_cm-1": 472, "symmetry": "A1", "area_percent_of_strongest": 9, "kinetic_energy_and_motion": "Li 53%, O 38%"}, {"frequency_cm-1": 484, "symmetry": "B1", "area_percent_of_strongest": "<1", "kinetic_energy_and_motion": "O 73%, Li 22%"}, {"frequency_cm-1": 504, "symmetry": "B2", "area_percent_of_strongest": 4, "kinetic_energy_and_motion": "O 75%"}, {"frequency_cm-1": 504, "symmetry": "B1", "area_percent_of_strongest": 3, "kinetic_energy_and_motion": "O 81%, B 16%"}, {"frequency_cm-1": 509, "symmetry": "A1", "area_percent_of_strongest": 4, "kinetic_energy_and_motion": "O 64%, Li 19%, B 16%"}, {"frequency_cm-1": 510, "symmetry": "A2", "area_percent_of_strongest": "<1", "kinetic_energy_and_motion": "O 76%"}, {"frequency_cm-1": 516, "symmetry": "B1", "area_percent_of_strongest": 2, "kinetic_energy_and_motion": "O 64%, Li 21%, B 15%"}, {"frequency_cm-1": 517, "symmetry": "A1", "area_percent_of_strongest": 8, "kinetic_energy_and_motion": "O 64%, Li 19%, B 17%"}, {"frequency_cm-1": 521, "symmetry": "B2", "area_percent_of_strongest": 2, "kinetic_energy_and_motion": "O 67%, B 23%"}, {"frequency_cm-1": 533, "symmetry": "A1", "area_percent_of_strongest": 4, "kinetic_energy_and_motion": "O 68%, B 21%"}, {"frequency_cm-1": 535, "symmetry": "A2", "area_percent_of_strongest": 4, "kinetic_energy_and_motion": "O 65%, B 29%"}, {"frequency_cm-1": 547, "symmetry": "B1", "area_percent_of_strongest": "<1", "kinetic_energy_and_motion": "O 73%, B 22%"}, {"frequency_cm-1": 548, "symmetry": "A2", "area_percent_of_strongest": 2, "kinetic_energy_and_motion": "O 71%, B 29%"}, {"frequency_cm-1": 550, "symmetry": "B2", "area_percent_of_strongest": "<1", "kinetic_energy_and_motion": "O 72%, B 26%"}, {"frequency_cm-1": 566, "symmetry": "A2", "area_percent_of_strongest": 1, "kinetic_energy_and_motion": "O 68%, Li 20%"}, {"frequency_cm-1": 605, "symmetry": "B1", "area_percent_of_strongest": "<1", "kinetic_energy_and_motion": "O 64%, B 35%"}, {"frequency_cm-1": 617, "symmetry": "B2", "area_percent_of_strongest": "<1", "kinetic_energy_and_motion": "O 63%, B 36%"}, {"frequency_cm-1": 640, "symmetry": "B1", "area_percent_of_strongest": 1, "kinetic_energy_and_motion": "O 63%, B 36%"}, {"frequency_cm-1": 653, "symmetry": "B2", "area_percent_of_strongest": "<1", "kinetic_energy_and_motion": "O 61%, B 37%"}, {"frequency_cm-1": 654, "symmetry": "A2", "area_percent_of_strongest": "<1", "kinetic_energy_and_motion": "O 55%, B 45%"}, {"frequency_cm-1": 658, "symmetry": "A2", "area_percent_of_strongest": 5, "kinetic_energy_and_motion": "O 50%, B 49%"}, {"frequency_cm-1": 663, "symmetry": "B2", "area_percent_of_strongest": "<1", "kinetic_energy_and_motion": "O 57%, B 40%"}, {"frequency_cm-1": 677, "symmetry": "B1", "area_percent_of_strongest": 2, "kinetic_energy_and_motion": "O 49%, B 49%"}, {"frequency_cm-1": 679, "symmetry": "B2", "area_percent_of_strongest": 1, "kinetic_energy_and_motion": "O 57%, B 42%"}, {"frequency_cm-1": 681, "symmetry": "B1", "area_percent_of_strongest": 3, "kinetic_energy_and_motion": "B 57%, O 43%"}, {"frequency_cm-1": 684, "symmetry": "A1", "area_percent_of_strongest": 8, "kinetic_energy_and_motion": "B 57%, O 43%"}, {"frequency_cm-1": 700, "symmetry": "A1", "area_percent_of_strongest": 20, "kinetic_energy_and_motion": "B 59%, O 41%"}, {"frequency_cm-1": 704, "symmetry": "A2", "area_percent_of_strongest": 1, "kinetic_energy_and_motion": "B 61%, O 38%"}, {"frequency_cm-1": 710, "symmetry": "A1", "area_percent_of_strongest": 86, "kinetic_energy_and_motion": "O 72%, B 26%"}, {"frequency_cm-1": 713, "symmetry": "B1", "area_percent_of_strongest": "<1", "kinetic_energy_and_motion": "B 51%, O 48%"}, {"frequency_cm-1": 714, "symmetry": "B2", "area_percent_of_strongest": "<1", "kinetic_energy_and_motion": "O 51%, B 49%"}, {"frequency_cm-1": 718, "symmetry": "B2", "area_percent_of_strongest": "<1", "kinetic_energy_and_motion": "O 56%, B 44%"}, {"frequency_cm-1": 726, "symmetry": "A1", "area_percent_of_strongest": 32, "kinetic_energy_and_motion": "O 52%, B 46%"}, {"frequency_cm-1": 727, "symmetry": "B1", "area_percent_of_strongest": 2, "kinetic_energy_and_motion": "O 83%, B 16%"}, {"frequency_cm-1": 731, "symmetry": "A2", "area_percent_of_strongest": 6, "kinetic_energy_and_motion": "B 61%, O 38%"}, {"frequency_cm-1": 762, "symmetry": "A1", "area_percent_of_strongest": 59, "kinetic_energy_and_motion": "O 90%"}, {"frequency_cm-1": 766, "symmetry": "B1", "area_percent_of_strongest": "<1", "kinetic_energy_and_motion": "O 84%, B 15%"}, {"frequency_cm-1": 773, "symmetry": "B2", "area_percent_of_strongest": "<1", "kinetic_energy_and_motion": "O 90%"}, {"frequency_cm-1": 781, "symmetry": "A2", "area_percent_of_strongest": 3, "kinetic_energy_and_motion": "O 91%"}, {"frequency_cm-1": 788, "symmetry": "B1", "area_percent_of_strongest": 1, "kinetic_energy_and_motion": "O 80%, B 20%"}, {"frequency_cm-1": 790, "symmetry": "A2", "area_percent_of_strongest": "<1", "kinetic_energy_and_motion": "O 91%"}, {"frequency_cm-1": 792, "symmetry": "A1", "area_percent_of_strongest": 62, "kinetic_energy_and_motion": "O 83%, B 16%"}, {"frequency_cm-1": 809, "symmetry": "B2", "area_percent_of_strongest": "<1", "kinetic_energy_and_motion": "O 70%, B 30%; stretches B–O"}, {"frequency_cm-1": 835, "symmetry": "B1", "area_percent_of_strongest": 5, "kinetic_energy_and_motion": "B 62%, O 38%; stretches B–O"}, {"frequency_cm-1": 848, "symmetry": "B2", "area_percent_of_strongest": "<1", "kinetic_energy_and_motion": "B 52%, O 48%; stretches B–O"}, {"frequency_cm-1": 849, "symmetry": "A1", "area_percent_of_strongest": 2, "kinetic_energy_and_motion": "B 62%, O 38%; stretches B–O"}, {"frequency_cm-1": 861, "symmetry": "B2", "area_percent_of_strongest": "<1", "kinetic_energy_and_motion": "B 50%, O 49%; stretches B–O"}, {"frequency_cm-1": 867, "symmetry": "A2", "area_percent_of_strongest": "<1", "kinetic_energy_and_motion": "O 60%, B 39%; stretches B–O"}, {"frequency_cm-1": 875, "symmetry": "A1", "area_percent_of_strongest": 2, "kinetic_energy_and_motion": "B 64%, O 36%; stretches B–O"}, {"frequency_cm-1": 880, "symmetry": "B1", "area_percent_of_strongest": 2, "kinetic_energy_and_motion": "B 59%, O 41%; stretches B–O"}, {"frequency_cm-1": 890, "symmetry": "A2", "area_percent_of_strongest": "<1", "kinetic_energy_and_motion": "O 69%, B 31%"}, {"frequency_cm-1": 904, "symmetry": "B1", "area_percent_of_strongest": 8, "kinetic_energy_and_motion": "B 72%, O 27%; stretches B–O"}, {"frequency_cm-1": 909, "symmetry": "B2", "area_percent_of_strongest": 6, "kinetic_energy_and_motion": "B 73%, O 26%; stretches B–O"}, {"frequency_cm-1": 910, "symmetry": "A2", "area_percent_of_strongest": "<1", "kinetic_energy_and_motion": "B 54%, O 46%; stretches B–O"}, {"frequency_cm-1": 916, "symmetry": "B1", "area_percent_of_strongest": 3, "kinetic_energy_and_motion": "O 71%, B 28%; stretches B–O"}, {"frequency_cm-1": 918, "symmetry": "A2", "area_percent_of_strongest": "<1", "kinetic_energy_and_motion": "O 54%, B 45%; stretches B–O"}, {"frequency_cm-1": 926, "symmetry": "B2", "area_percent_of_strongest": 4, "kinetic_energy_and_motion": "O 70%, B 30%; stretches B–O"}, {"frequency_cm-1": 938, "symmetry": "B1", "area_percent_of_strongest": "<1", "kinetic_energy_and_motion": "B 66%, O 34%; stretches B–O"}, {"frequency_cm-1": 946, "symmetry": "B2", "area_percent_of_strongest": "<1", "kinetic_energy_and_motion": "O 56%, B 44%; stretches B–O"}, {"frequency_cm-1": 954, "symmetry": "B2", "area_percent_of_strongest": 2, "kinetic_energy_and_motion": "B 56%, O 44%; stretches B–O"}, {"frequency_cm-1": 956, "symmetry": "B1", "area_percent_of_strongest": 5, "kinetic_energy_and_motion": "O 65%, B 35%; stretches B–O"}, {"frequency_cm-1": 976, "symmetry": "A1", "area_percent_of_strongest": 4, "kinetic_energy_and_motion": "B 76%, O 24%; stretches B–O"}, {"frequency_cm-1": 997, "symmetry": "A1", "area_percent_of_strongest": 1, "kinetic_energy_and_motion": "B 63%, O 37%; stretches B–O"}, {"frequency_cm-1": 1021, "symmetry": "A1", "area_percent_of_strongest": 44, "kinetic_energy_and_motion": "O 69%, B 31%; stretches B–O"}, {"frequency_cm-1": 1030, "symmetry": "A1", "area_percent_of_strongest": 14, "kinetic_energy_and_motion": "O 69%, B 31%; stretches B–O"}, {"frequency_cm-1": 1042, "symmetry": "A2", "area_percent_of_strongest": 5, "kinetic_energy_and_motion": "B 76%, O 23%; stretches B–O"}, {"frequency_cm-1": 1081, "symmetry": "A2", "area_percent_of_strongest": 4, "kinetic_energy_and_motion": "B 76%, O 24%; stretches B–O"}, {"frequency_cm-1": 1125, "symmetry": "B2", "area_percent_of_strongest": 2, "kinetic_energy_and_motion": "B 51%, O 49%; stretches B–O"}, {"frequency_cm-1": 1128, "symmetry": "B1", "area_percent_of_strongest": 4, "kinetic_energy_and_motion": "O 60%, B 40%; stretches B–O"}, {"frequency_cm-1": 1144, "symmetry": "B2", "area_percent_of_strongest": 2, "kinetic_energy_and_motion": "O 59%, B 40%; stretches B–O"}, {"frequency_cm-1": 1148, "symmetry": "A1", "area_percent_of_strongest": 68, "kinetic_energy_and_motion": "B 59%, O 41%; stretches B–O"}, {"frequency_cm-1": 1151, "symmetry": "B1", "area_percent_of_strongest": 3, "kinetic_energy_and_motion": "O 50%, B 50%; stretches B–O"}, {"frequency_cm-1": 1155, "symmetry": "A1", "area_percent_of_strongest": 13, "kinetic_energy_and_motion": "O 50%, B 49%; stretches B–O"}, {"frequency_cm-1": 1168, "symmetry": "A2", "area_percent_of_strongest": "<1", "kinetic_energy_and_motion": "B 60%, O 40%; stretches B–O"}, {"frequency_cm-1": 1212, "symmetry": "A2", "area_percent_of_strongest": "<1", "kinetic_energy_and_motion": "B 58%, O 41%; stretches B–O"}, {"frequency_cm-1": 1294, "symmetry": "A1", "area_percent_of_strongest": 1, "kinetic_energy_and_motion": "B 74%, O 26%; stretches B–O"}, {"frequency_cm-1": 1308, "symmetry": "A1", "area_percent_of_strongest": 1, "kinetic_energy_and_motion": "B 75%, O 25%; stretches B–O"}, {"frequency_cm-1": 1315, "symmetry": "B1", "area_percent_of_strongest": "<1", "kinetic_energy_and_motion": "B 75%, O 25%; stretches B–O"}, {"frequency_cm-1": 1335, "symmetry": "A2", "area_percent_of_strongest": "<1", "kinetic_energy_and_motion": "B 76%, O 24%; stretches B–O"}, {"frequency_cm-1": 1338, "symmetry": "B1", "area_percent_of_strongest": "<1", "kinetic_energy_and_motion": "B 75%, O 24%; stretches B–O"}, {"frequency_cm-1": 1339, "symmetry": "B2", "area_percent_of_strongest": "<1", "kinetic_energy_and_motion": "B 73%, O 26%; stretches B–O"}, {"frequency_cm-1": 1345, "symmetry": "B2", "area_percent_of_strongest": "<1", "kinetic_energy_and_motion": "B 76%, O 24%; stretches B–O"}, {"frequency_cm-1": 1349, "symmetry": "A2", "area_percent_of_strongest": "<1", "kinetic_energy_and_motion": "B 76%, O 24%; stretches B–O"}, {"frequency_cm-1": 1393, "symmetry": "A1", "area_percent_of_strongest": "<1", "kinetic_energy_and_motion": "B 78%, O 22%; stretches B–O"}, {"frequency_cm-1": 1400, "symmetry": "A1", "area_percent_of_strongest": "<1", "kinetic_energy_and_motion": "B 79%, O 21%; stretches B–O"}, {"frequency_cm-1": 1426, "symmetry": "B2", "area_percent_of_strongest": 1, "kinetic_energy_and_motion": "B 69%, O 31%; stretches B–O"}, {"frequency_cm-1": 1432, "symmetry": "B1", "area_percent_of_strongest": 1, "kinetic_energy_and_motion": "B 67%, O 32%; stretches B–O"}, {"frequency_cm-1": 1448, "symmetry": "B2", "area_percent_of_strongest": "<1", "kinetic_energy_and_motion": "B 69%, O 31%; stretches B–O"}, {"frequency_cm-1": 1465, "symmetry": "B1", "area_percent_of_strongest": "<1", "kinetic_energy_and_motion": "B 69%, O 30%; stretches B–O"}, {"frequency_cm-1": 1467, "symmetry": "A2", "area_percent_of_strongest": 5, "kinetic_energy_and_motion": "B 66%, O 34%; stretches B–O"}, {"frequency_cm-1": 1504, "symmetry": "A2", "area_percent_of_strongest": "<1", "kinetic_energy_and_motion": "B 67%, O 33%; stretches B–O"}], "optical_modes_by_where_symmetry_allows_them": {"Raman": "38A2", "Raman and infrared": "37A1 + 39B1 + 39B2"}, "mean_electronic_permittivity": 2.5}, "ground_state": {"method": "r²SCAN", "program": "dft", "energy_above_hull_meV_per_atom": 0, "magnetic_order": "none"}, "notes_on_the_results": {"notes": ["The line at 710 cm⁻¹ is 86% as strong as the strongest, so a small error could make them change places.", "In the vibration at 254 cm⁻¹, with the largest move of an atom taken as 0.1 Å, the first-order changes of length include 0.00 to +0.03 Å for B–O (1.35 to 1.51 Å long, and changing most at 1.45), −0.04 to +0.06 Å for Li–O (1.93 to 2.20 Å long, and changing most at 2.20) and −0.12 to +0.11 Å for Na–O (2.30 to 2.73 Å long, and changing most at 2.73).", "For the three strongest lines, the sites with at least 15% of the kinetic energy are: O6 (23%), O7 (18%) and Na (17%) in the A1 line at 254 cm⁻¹; O4 (33%), O8 (28%) and B1 (17%) in the A1 line at 710 cm⁻¹; B1 (53%) and O4 (24%) in the A1 line at 1148 cm⁻¹. An element's sites are numbered in the structure's order."]}, "run_times": {"this_property": ["r²SCAN DFPT Γ-point phonons, permittivity and Born charges with their ground state (52 atoms, 3×3×3 k-mesh, further k-points of its own for the field's response): 5.2 min on 16 vCPUs (Intel Xeon).", "r²SCAN DFPT Raman tensors and χ⁽²⁾ with their ground state (52 atoms, 2×2×2 k-mesh, 3×3×3 k-mesh for the density and further k-points of its own for the field's response): 1.8 min on 16 vCPUs (Intel Xeon).", "Together these used 1.8 vCPU-hours."]}}